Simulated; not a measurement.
{"formula": "C14H18F2N6O6", "space_group": "P-1", "property": "refractive index and optical absorption", "method": {"name": "r²SCAN+rVV10 by independent particles, moved to HSE06's gap, without excitons, local fields, phonons or spin–orbit coupling", "program": "dft", "known_error": "In our tests on three crystals of molecules or rare-gas atoms the refractive index was 6 to 9% too high, partly because their relaxed cells are denser than the measured ones."}, "notes": ["Local fields, which are strong in a molecule or a molecular ion, would lower the index most along its bonds, and can halve the birefringence, though they hardly changed a carbonate's.", "The onsets rest on HSE06's gap, which is too narrow in such crystals, and leave out excitons, which lower a real edge and so take back much of that error, or reverse it. In our two tests, that gap lay 0.3 and 0.4 eV above the measured edge of absorption.", "Coordinates of k are in the reciprocal axes of the conventional cell.", "The remaining notes are on the crystal's structure and ground state.", "In a crystal of molecules, the gap in r²SCAN+rVV10 was typically 35 to 45% narrower than by G₀W₀ in our tests."], "values": {"refractive_index_at_long_wavelengths": 1.69, "electronic_permittivity": 2.86, "refractive_index_at_589_nm": 1.73, "refractive_index_at_589_nm_by_polarisation": {"at 21° from b": 1.47, "at 25° from c": 1.74, "at 40° from a": 1.93}, "birefringence_at_long_wavelengths": 0.408, "birefringence_at_589_nm": 0.456, "abbe_number": 28, "onset_of_direct_absorption_at_1_per_μm_eV": 4.61, "onset_above_band_gap_eV": 0.03, "onset_of_direct_absorption_at_10_per_μm_eV": 4.62, "direct_absorption_at_589_nm_per_μm": 0, "efficiency_of_an_ideal_solar_cell_0.5_μm_thick_by_direct_absorption_percent": 0.0}, "structure": {"cell": {"a": 5.125, "b": 6.499, "c": 12.672, "alpha": 86.97, "beta": 81.31, "gamma": 74.12}, "sites": [["C", "2i", -0.0028, 0.2786, 0.2797], ["C", "2i", 0.0099, 0.7837, 0.1595], ["C", "2i", 0.1131, 0.1933, 0.4823], ["C", "2i", 0.1951, 0.6302, 0.6311], ["C", "2i", 0.2176, 0.7471, 0.0604], ["C", "2i", 0.2418, 0.1457, 0.2944], ["C", "2i", 0.3781, 0.5119, 0.0439], ["H", "2i", -0.0083, 0.7682, 0.3152], ["H", "2i", 0.1138, 0.8098, -0.0081], ["H", "2i", 0.3631, 0.8397, 0.0683], ["H", "2i", 0.2433, 0.4201, 0.0233], ["H", "2i", 0.3994, 0.0684, 0.231], ["H", "2i", 0.4202, 0.5663, 0.4177], ["H", "2i", 0.4858, 0.0052, 0.4089], ["H", "2i", 0.48, 0.453, 0.7195], ["H", "2i", 0.5497, 0.5573, 0.8818], ["O", "2i", 0.1253, 0.7253, 0.2475], ["O", "2i", 0.1848, 0.149, 0.5737], ["O", "2i", 0.236, 0.1395, 0.8389], ["N", "2i", 0.1332, 0.6775, 0.532], ["N", "2i", 0.2967, 0.1029, 0.3958], ["N", "2i", 0.4357, 0.4996, 0.6456], ["F", "2i", 0.0726, 0.6715, 0.8188]], "relaxed_in": "r²SCAN+rVV10", "starting_structure": "a measured one from the Crystallography Open Database"}, "ground_state": {"method": "r²SCAN+rVV10", "program": "dft", "energy_above_hull_meV_per_atom": 184, "magnetic_order": "none"}, "notes_on_the_results": {"notes": ["Every transition is moved up by 0.93 eV, which makes the least direct gap 4.61 eV, as in HSE06. The band gap in HSE06 is 4.58 eV, and without phonons nothing is absorbed between the two.", "The transition across r²SCAN+rVV10's least direct gap, at a point near k = (0.02, 0.08, −0.18), is weak: its Kane energy 2|p|²/m is 0.72 eV, as a mean over polarisations. The first transition at that point whose mean Kane energy is 1 eV or more lies 2.09 eV higher. But absorption is strong just above that gap, so the transition across the least direct gap doesn't describe the edge.", "Some polarisation reaches 1 per μm at 4.61 eV, and at 5.60 eV all of them do, a spread of 0.98 eV. The first polarisation lies at 46° from a and the last at 13° from b, 73° apart.", "Up to 12 eV, the mean ε₂, smoothed by 0.1 eV, has peaks of 3.3 at 5.0 eV, 2.3 at 6.7 eV, 1.8 at 8.1 eV and 1.5 at 9.3 eV.", "The remaining notes are on the crystal's structure and ground state.", "Its volume ends 5% smaller than in the measured structure from which it began. The calculation leaves out thermal and zero-point expansion."]}, "run_times": {"this_property": ["HSE06 single point with band energies (46 atoms, 18 k-points, bands at 8 k-points): 30 s on 16 vCPUs (AMD EPYC).", "r²SCAN+rVV10 single point with independent-particle optics (46 atoms, 50 k-points, 181 bands, k·p interpolation between the k-points): 36 s on 16 vCPUs (AMD EPYC).", "r²SCAN+rVV10 single point with independent-particle optics (46 atoms, 50 k-points, 1 k-point for the optics, 67 empty bands): 21 s on 16 vCPUs (AMD EPYC).", "Together these used 23 vCPU-minutes."]}}